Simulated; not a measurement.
{"formula": "MgHf2In", "space_group": "P4/mmm", "property": "optical response and colour of a metal", "method": {"name": "r²SCAN", "program": "dft", "known_error": "In our tests on 21 metals, its reflectance near 633 nm missed the measured one by 4 percentage points in the median, but by 19 to 28 in copper, TiN and AuAl₂, and in an earlier test by 38 in VN."}, "notes": ["The spectrum is that of independent particles, without local fields or spin–orbit coupling. The free electrons' damping isn't calculated, but taken as 0.1 eV. The transitions between bands are smeared by 0.1 eV, and their lifetimes, which would smooth peaks and dips, are left out.", "A reflectance is a flat surface's at normal incidence, and the colour is that of its mirror reflection in daylight. They and ε are means over polarisations. The film is free-standing and has that mean ε, and the sunlight is AM1.5G. The sphere is far smaller than the wavelength, and a value for a range is a mean over photon energy.", "The lowest plasmon is taken as the first energy at which ε₁ rises through zero with an ε₂ under 2, or under 5 if that zero is sharp. The strongest peak of energy loss can lie far higher. Over 8 eV ε₁ often grazes zero, so the plasmon can be many eV wide, and another zero could have counted. Its energy hasn't been tested against measurement."], "structure": {"cell": {"a": 4.355, "c": 4.477}, "sites": [["Mg", "1a", 0, 0, 0], ["Hf", "2e", 0, 0.5, 0.5], ["In", "1c", 0.5, 0.5, 0]], "relaxed_in": "r²SCAN", "starting_structure": "a calculated one from the Alexandria database"}, "values": {"unscreened_plasma_energy_of_free_electrons_eV": 4.6, "least_unscreened_plasma_energy_over_polarisations_eV": 3.61, "polarisation_of_plasmon_and_onset": "across c", "lowest_plasmon_eV": 14.16, "interband_onset_eV": null, "reflectance_percent": {"450 nm": 48, "550 nm": 48, "633 nm": 51, "650 nm": 51}, "permittivity_at_633_nm": {"ε1": -0.45, "ε2": 16}, "interband_ε2": {"0.5 eV": 70, "0.75 eV": 32, "1 eV": 23, "1.25 eV": 15, "1.5 eV": 18, "2 eV": 15, "3 eV": 11, "5 eV": 9.1}, "plasmonic_quality_−ε1/ε2_at_633_nm": 0.03, "colour_CIELAB": {"L*": 75, "a*": 1, "b*": 0, "C*": 1}, "sunlight_absorbed_by_an_opaque_piece_percent": 43, "daylight_through_a_10_nm_film_percent": 29, "width_of_hyperbolic_range_eV": 0.0, "absorption_of_a_small_sphere_in_water_um2_per_um3": {"400 to 700 nm": 18, "700 to 1350 nm": 6.9}, "mean_interband_ε2_from_800_to_2500_nm": 27}, "ground_state": {"method": "r²SCAN", "program": "dft", "energy_above_hull_meV_per_atom": 64, "magnetic_order": "none"}, "notes_on_the_results": {"notes": ["The free electrons' plasma energy is 4.60 eV (5.0 across c and 3.6 along c). The plasmon is given for light polarised across c, where the crystal conducts best. That polarisation's ε₁ first rises through zero at 2.14 eV, but with an ε₂ of 13 that is too damped to count as a plasmon. The lowest zero that is sharp, or has little loss, is the plasmon at 14.16 eV.", "For light polarised across c, the ε₂ of the transitions between bands is already over 1 at 0.3 eV, the lowest energy that is looked at, so no onset is given. A clear window, in which it stays under 1 just above the plasmon, is looked for only where the plasmon lies under 5 eV.", "At 633 nm, by axis, ε is −1.8 + 14i across c and 2.2 + 20i along c.", "The absorption of a small sphere of it in water has no strong, clear peak between 0.5 and 5 eV, but rises to 50 μm² per μm³ by 5 eV. The sphere's plasmon needs ε₁ near −3.5 and a small ε₂.", "From 5.02 eV to 6.14 eV, ε₁ is negative for one polarisation and positive for another, and that is the widest of several such stretches. But to count as hyperbolic it has to be larger in size than ε₂ in both, and no such range is 0.05 eV wide. Within that stretch it comes nearest at 5.57 eV, where ε is −3.3 + 9.8i across c and 2.4 + 7.3i along c."]}, "run_times": {"this_property": ["r²SCAN single point with independent-particle optics (4 atoms, 686 k-points, 74 bands, k·p interpolation between the k-points): 25 s on 4 vCPUs (AMD EPYC)."]}}